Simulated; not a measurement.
{"material": "amorphous Hf₀.₆Zr₀.₄O₂ on Ge", "family": "amorphous insulators on silicon, germanium and other cubic channels", "design": {"channel": "Ge", "host": "Hf", "guest": "Zr", "share": 0.4, "nitrogen": 0}, "what": "band alignment of amorphous Hf₀.₆Zr₀.₄O₂ and Ge(001), as the mean of 10 stacks", "method": "A stack is periodic, with two abrupt interfaces on Ge(001), and has no native oxide, interlayer, hydrogen or fixed charge. The insulator has just enough extra anions to take the electrons of the faces' cut bonds. The insulator was melted and quenched between the faces by the learned potential PET-MAD, with every mass set to 25 u, under restraints that keep the channel whole, its back bonds free of anions, the anions apart and the film unpolarised. Then r²SCAN relaxed it for up to about eight steps at one k-point, with the channel's inner planes held, and lined up the two sides by the potentials at their atoms. The insulator's edges are medians over 6 cells of the glass alone, which PET-MAD quenched and r²SCAN relaxed. They are from PBE0 with 1/ε∞ of exact exchange, in one snapshot of PET-MAD's zero-point and 300 K vibrations. The channel's edges are HSE06's at r²SCAN's lattice, with the valence edge raised as spin–orbit coupling raises r²SCAN's. The code is our DFT code, but for the channel's lattice and spin–orbit shift and the glass's ε∞, which are VASP's. The optical permittivity is from r²SCAN in VASP.", "check_against_measurements": {"summary": "This method failed its check, against internal photoemission from one group on 12 channels and photoemission from seven groups on silicon. Between channels, a change in the insulator's conduction edge over the channel's valence edge was 0.68 eV off (root mean square), where 0.5 was allowed and predicting no change gives 0.70. A change of insulator was 0.69 eV off for electrons, against 0.64, and 0.87 for holes, against 0.92. Without silica, both were about twice as far off as predicting no change. Against internal photoemission, the conduction edges of insulators other than silica lay 0.5 eV too low on silicon, on average, and 0.5 eV too high on germanium. Barriers for holes were 0.7 eV too high on average, and Al₂O₃'s and HfO₂'s on silicon 0.9 to 2.3 eV too high. Nine of the alloy channels weren't compared, SiGe among them. The channel's gap, which the barrier for electrons subtracts, is unchecked, as are the density, the permittivity and the bonds.", "properties": {}}, "caveats": ["The potential feels no long-range field, and it sets where the ions near the interface end up, and so the interface's dipole. Melting eight pairs again in r²SCAN moved their mean barriers by up to 0.7 eV, and the standard errors leave that out.", "A stack has a gap if r²SCAN gives it over 0.3 eV at its one k-point. The others are averaged in, and the mean is unsound if they are the majority.", "By our own rule, a cell is partly crystallised if its cations' strongest Bragg peak is over half a perfect crystal's. Glassy ones have 0.15 to 0.4 of it, and some lie between.", "The hybrid's gaps of these glasses can miss those of real films by about 2 eV either way. Silica's is 9.9 eV against a measured 8.9 (Afanas'ev and Stesmans, 2000)."], "against_photoemission": "This very pair wasn't compared. In the check's HfO₂ on Ge, the insulator's conduction edge over the channel's valence edge is 0.52 eV above one group's measured value, and the barrier for holes is within 0.1 eV of what follows from that group's gap of the insulator. This design may miss by another amount.", "percent_of_stacks_with_a_gap": 100.0, "channel_gap_ev": 0.618, "values": {"electron_barrier_ev": 2.346, "hole_barrier_ev": 2.833, "insulator_gap_ev": 5.797, "density_g_cm3": 7.466, "optical_permittivity": 4.256}, "standard_errors_of_sampling": {"electron_barrier_ev": 0.135, "hole_barrier_ev": 0.084, "insulator_gap_ev": 0.108, "density_g_cm3": 0.045, "optical_permittivity": 0.032}, "standard_deviation_between_stacks_ev": 0.175, "with_the_glass_edges_from": {"r2scan": {"electron_barrier_ev": 1.742, "hole_barrier_ev": 1.93}, "hse06": {"electron_barrier_ev": 2.133, "hole_barrier_ev": 2.627}, "dielectric_dependent_pbe0_at_rest": {"electron_barrier_ev": 2.445, "hole_barrier_ev": 2.944}}, "partly_crystallised_but_counted_with_the_rest": {"stacks": "0 of 10", "cells_of_the_glass": "0 of 6"}, "definitions": "The barrier for holes is the channel's valence edge less the insulator's, and that for electrons is the insulator's conduction edge less the channel's. By our own rule, the glass's valence edge passes over one filled level for every 20 anions, which in oxides usually puts it 0.2 to 0.7 eV under the highest, and with nitrogen can put it further. Its conduction edge passes over up to as many empty levels that are spread over fewer than ten atoms.", "run_times": ["r²SCAN and HSE06 on the channel's crystal in our DFT code (8 atoms): 44 s on 16 vCPUs (Intel Xeon).", "melt, quench and vibrations of the glass with PET-MAD, 6 runs (99 atoms): 1,323 to 3,395 s each on 4 vCPUs (AMD EPYC, Intel Xeon).", "r²SCAN relaxation of the glass in our DFT code, 6 runs (99 atoms): 97 to 280 s each on 16 vCPUs (AMD EPYC, Intel Xeon).", "levels of the glass in our DFT code, once with HSE06 and twice with dielectric-dependent PBE0, 6 runs (99 atoms): 339 to 911 s each on 16 vCPUs (AMD EPYC, Intel Xeon).", "melt and quench of the insulator on the channel with PET-MAD, 10 runs (224 atoms): 1,032 to 2,137 s each on 16 vCPUs (AMD EPYC).", "r²SCAN relaxation of the stack in our DFT code, 10 runs (224 atoms): 216 to 838 s each on 16 vCPUs (AMD EPYC, Intel Xeon)."]}